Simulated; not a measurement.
{"formula": "Gd6RuSi2S14", "space_group": "P3", "property": "Mössbauer parameters", "of": {"nucleus": "99Ru"}, "method": {"name": "r²SCAN", "program": "dft", "known_error": "In our tests its isomer shifts missed 11 measured ones by 0.06 mm/s on average, of a range of 1.9."}, "notes": ["The parameters are for atoms at rest. Velocities are for the γ ray of 89.4 keV. The coupling is eQVzz, for the excited level's tabulated quadrupole moment Q of +231 mb (Stone, IAEA, INDC(NDS)-0833, 2021).", "The hyperfine field rests on the calculated magnetic order, leaves out its orbital and dipolar parts, which can be as large, and isn't given as a value. In our tests on two oxides, with parallel spins, it was 0.9 and 2.9 times the measured one.", "The isomer shift is against Ru metal, from the density at the nucleus by a straight line that is fitted to the measured shifts of 11 sites. Four of those are complex ions, which we calculated in salts of our own choice. We haven't compared this nucleus's calculated couplings with measured ones.", "Spin–orbit coupling is left out, which can move the gradients at and beside Gd. In our tests it moved some heavy elements' by next to nothing, and Bi's in Bi₂Se₃ by over half.", "The gradients are those of the magnetic state, whose order, uneven filling of the orbitals or slight distortion can give a site a gradient or an asymmetry that the structure's symmetry forbids.", "The remaining notes are on the crystal's structure and ground state.", "The gap in r²SCAN is typically 20 to 30% too narrow, by our tests.", "r²SCAN can choose the wrong magnetic order, or give one to a crystal that really has none."], "caution": "The crystal's structure or ground state is in some doubt; see the notes after the results.", "values": {"sites": {"Ru": {"isomer_shift_mm_per_s": -0.73, "quadrupole_coupling_mm_per_s": -0.03, "Vzz_1e21_V_per_m2": -0.34, "asymmetry": 0.08, "Vzz_axis": "along c", "contact_hyperfine_field_T": null}}}, "structure": {"cell": {"a": 9.904, "c": 5.685}, "sites": [["Gd", "3d", 0.127, 0.3541, 0], ["Gd", "3d", 0.356, 0.2285, 0.492], ["Ru", "1a", 0, 0, 0.2731], ["Si", "1b", "1/3", "2/3", 0.4065], ["Si", "1c", "2/3", "1/3", 0.9111], ["S", "1b", "1/3", "2/3", 0.7747], ["S", "1c", "2/3", "1/3", 0.2795], ["S", "3d", 0.0849, 0.2425, 0.4988], ["S", "3d", 0.1073, 0.5837, 0.2612], ["S", "3d", 0.2405, 0.1518, 0.0371], ["S", "3d", 0.5214, 0.1071, 0.7666]], "relaxed_in": "r²SCAN", "starting_structure": "a guess, made by putting other elements into another crystal's structure, and relaxing or resizing it with learned potentials"}, "ground_state": {"method": "r²SCAN", "program": "dft", "energy_above_hull_meV_per_atom": 0, "magnetic_order": "ferrimagnetic", "kind_of_order_is_decided_in_this_method": false}, "notes_on_the_results": {"notes": ["At Ru the calculation gives a contact hyperfine field of −0.9 T, counted as positive along the crystal's net spin moment.", "By Löwdin's projections, Ru's d orbitals hold 7.24 electrons, and dxy + dx²−y² − (dxz + dyz)/2 − dz² is −0.04, with z along the axis of Vzz. These counts move charge from anions to cations, so they compare only between sites with like neighbours, and to about 0.03 electron. A positive imbalance makes Vzz more positive, but uneven p orbitals, which aren't counted, often outweigh it.", "The remaining notes are on the crystal's structure and ground state.", "The magnetic order is undecided, since the lowest states are too close to rank with confidence.", "The gap depends on the order: in r²SCAN and on the same k-points, another state, with opposed spins and no net moment, has a gap that is 0.06 eV wider."]}, "run_times": {"this_property": ["r²SCAN single point with electric field gradients (23 atoms, 128 k-points, spin-polarised): 7.9 min on 16 vCPUs (Intel Xeon).", "r²SCAN single point (23 atoms, 128 k-points, spin-polarised): 8.4 min on 16 vCPUs (Intel Xeon).", "Together these used 4.3 vCPU-hours."]}}